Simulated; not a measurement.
{"title": "H• breaking the last Si–C back bond of (*C)SiH₃, from the Si side, on 4H-SiC(0001), with one H on each top Si atom (after 2 H₂)", "sort": "a radical's attack on the last back bond", "process": "chemical etching, by neutral molecules or atoms in a vacuum, with no ions, light or solvent", "equation": "(*C)SiH₃ + H(g) → *C• + SiH₄(g)", "notation": "A star marks an atom that is bound to the rest of the solid, a dot a dangling bond, and (g) one molecule or atom in the gas.", "surface": "4H-SiC(0001), with one H on each top Si atom. The surface had already been through (*C)₃SiH + H₂(g) → (*C)₂SiH₂ + *CH. Then came (*C)₂SiH₂ + H₂(g) → (*C)SiH₃ + *CH. Each earlier step gave the lowest such product that a search found, whatever its barrier.", "molecules": ["H, hydrogen atom"], "series": [{"series": "A radical breaks one of a surface atom's bonds (the etchant: H; the surface: 4H-SiC(0001), with one H on each top Si atom; the site: 1; the bond: to *C (a back bond); the atom's end groups: H₃; the atom's bonds to the solid: 1; the earlier steps: 2 × H₂)", "what_changes": "the atom that the radical attacks", "here": "the reacting one"}, {"series": "A radical breaks one of a surface atom's bonds (the etchant: H; the atom's end groups: H₃; the atom's bonds to the solid: 1; the atom that the radical attacks: the reacting one; the earlier steps: 2 × H₂; the kind of bond: one to the solid)", "what_changes": "the surface and its site", "here": "4H-SiC(0001), with one H on each top Si atom; site 1; (*C)SiH₃; bond to *C (a back bond)"}, {"series": "A radical breaks one of a surface atom's bonds (the etchant: H; the surface: 4H-SiC(0001), with one H on each top Si atom; the site: 1; the atom's end groups at first: H; the atom that the radical attacks: the reacting one; the kind of bond: one to the solid; the earlier steps' gas: H₂)", "what_changes": "the number of earlier steps on that atom", "here": "2, (*C)SiH₃, bond to *C (a back bond)"}], "method": {"slab": "The slab was cut from the bulk crystal, with 4 bilayers and an H-capped back. The lowest bilayer and its H are held. For this record DFT relaxed all but the 36 held atoms of the slab's 124 (Si₄₈C₄₈H₂₈), in a periodic cell of 10.65 by 10.65 Å at 120° (0.98 nm²) that is 27.5 Å high. The cell's sides and the held atoms' places were set beforehand, with our DFT code, another plane-wave PAW code.", "dft": "Plane-wave PAW DFT in VASP 6.6.1, with a cutoff of 500 eV, the Γ point alone, Gaussian smearing of 0.01 eV and a dipole correction. Each gas is one molecule in a box, at the same cutoff. The PAW datasets are VASP's C_GW_new, H_GW and Si, whose projectors are applied in real space on slabs. Structures were converged on r²SCAN+rVV10's own forces, to 0.03 eV/Å unless a doubt says otherwise, by our optimiser, in which a learned potential only chooses the next point. Each energy is then a single point from a fresh start, with its total moment held at a whole number. Where a closed shell on a slab had orbitals that polarise easily, or a narrow gap, a start with opposed moments was tried too, and a triplet if that won, if the gap was narrow or, in r²SCAN+rVV10, if one atom had filled and empty levels close together. A molecule with a small gap was tried at other total moments. Other methods began from r²SCAN+rVV10's moments, and on a slab kept an open shell's total. The lowest state is given, and that search can miss a lower one. The values in HSE06-D3(BJ), rev-vdW-DF2 and RPBE are such single points on r²SCAN+rVV10's structures, and not those methods' own minima or saddles. RPBE has no dispersion term, so can put a state that dispersion binds, as it does a large adsorbed molecule, far too high. Short launches in RPBE start each run, seed its spins, and print the charges of r²SCAN+rVV10's orbitals, which they then hold still. Their energies and forces, of which VASP can warn, aren't used. HSE06's exact exchange is on VASP's coarser grid (PRECFOCK = Fast), which by an estimate puts about 1% of such cases off by 0.02 to 0.05 eV, or over 10% of a small value.", "search": "Paths were searched with the potential PET-MAD (PET-MAD-S 1.6, learned from r²SCAN without spin), with D3(BJ) added. From 1 choice of reacting atoms it relaxed 80 poses with the bonds half made, tried to climb from 1 of them to saddles, and drove the bonds from 10 other starts, and found 10 paths, repeats included. 2 of the lowest paths were then tried in DFT. The record gives one that runs downhill from the gas if there is one, and otherwise the lowest, preferring those without side reactions. Each saddle has a negative curvature in DFT, and was followed down on both sides. A lower path, or another reaction altogether, may exist. Any barrier between the gas and the path's start wasn't searched for in DFT. Beside those counts, a second search from 21 new starts, with another learned potential, offered DFT one further path. Paths that begin after some other reaction were refused. The lowest product was also sought by a second search, from new starts.", "clusters": "A value “on a cluster” is the slab's in HSE06-D3(BJ), plus the named method's less HSE06-D3(BJ)'s on C5H21Si5, which is cut from each structure around the reacting atoms, with H on its 14 cut bonds. A gas is its own cluster. Those runs are PySCF's, all-electron and scalar-relativistic (X2C), with density fitting and no counterpoise correction. The functionals are in x2c-TZVPPall with added diffuse functions, and the VV10 and rVV10 terms are evaluated on densities that were converged without them. Whatever the cluster leaves out, such as most of a molecule's binding by dispersion, stays the hybrid's. As a test of the cut, the change from r²SCAN+rVV10 to HSE06-D3(BJ) in the reaction energy differs by 0.23 eV between cluster and slab, or 11% of that value. In six steps of deposition, ωB97M-V's values on a cluster lay a mean 0.07 eV (6%) from its values on the whole slab in our DFT code, mostly binding more, and 0.19 eV (25%) for one adsorption.", "zero_point_terms": "They are harmonic, from the vibrations of 11 atoms at and around the reacting bonds, with all the others held. DFT's are from central differences of 0.03 Å, which soften the turning of an X–H, so that a free H₂'s or HF's reads up to about 200i cm⁻¹. "}, "known_errors": ["For five abstractions of H from silanes and germane by H or Br atoms in the gas, whose measured activation energies are 0.03 to 0.22 eV, r²SCAN+rVV10 and HSE06-D3(BJ) gave no barrier, and CCSD(T) on r²SCAN+rVV10's paths was 67% too low, so all missed our mark. The highest step of one atom's removal didn't predict the measured activation energies of eight whole etches of Si and SiO₂, and missed our mark. Three of those, all by halogens or their atoms, had a stage for which no path to a stable product was found, and the other five were off by 0.8 eV on average (about 80%). These checks, and any counts of repeated searches, are from calculations in our DFT code, another code. The quickest 26 of 28 steps that were searched afresh in both codes had the same sort of outcome, though in one a search found only a part of the path. Their r²SCAN+rVV10 barriers and other energies differed by a mean 0.018 eV (under 2%), and by at most 0.05 eV but for two reaction energies (0.13 and 0.28 eV), whose searches probably found different products. The other 2 weren't compared.", "In a random 44 steps with a whole barrier, a harder search from another seed moved that by a mean 0.04 eV (3%), and lowered no highest saddle by over 0.05 eV, but in two it found only a barrier 0.3 or 0.5 eV (5 or 48%) higher. Of eight with a partial or stray path, it lowered one by 1.05 eV (75% of those barriers' mean). Of 11 with no barrier, it gave a saddle in one. ", "Energies are electronic ones, extrapolated to no smearing, with no zero-point, thermal or entropy terms and no spin–orbit coupling. They hold for this slab and coverage, and the slab's size wasn't varied for this case.", "A surface that earlier steps prepared may not be in its lowest form. ", "An earlier step can leave the site far uphill, by up to 4 eV on diamond and SiC and about 1 eV on H-ended (110) faces of Si and Ge. The next step can relieve that strain, which may then be half or more of its reaction energy.", "The earlier steps leave the group in a pit, where its neighbours' new atoms can press on it, and its leaving relieves that strain. ", "A radical's barrier depends on the side from which it comes, and even a harder search can miss the best side. "], "doubts": ["Semilocal DFT spreads an unpaired electron too widely, which usually lowers a radical's barriers, and can remove them."], "reacting_bonds": {"mechanism_searched": "The radical binds to the reacting Si atom, and the bond parts. An attack on the bond's other atom is another step.", "site_and_mechanism": "directly", "bonds_to_form": ["Si85–H125"], "bonds_to_break": ["Si85–C82"]}, "outcome": "One saddle was found on the path. The step's largest rise is from the path's end to the products apart.", "values": [{"quantity": "barrier", "definition": "The energy of the saddle less that of the path's start. That minimum lies above the reactants apart in ωB97M-V on a cluster, so there the rise from the gas is larger.", "eV": {"r²SCAN+rVV10": 0.09, "HSE06-D3(BJ)": 0.24, "rev-vdW-DF2": -0.03, "RPBE": 0.01, "ωB97M-V on a cluster": 0.38}, "agreement": "The slab's 3 methods with dispersion lie on both sides of zero, and span 0.27 eV.", "zero_point_term_to_add_eV": {"r²SCAN+rVV10": 0.02}}, {"quantity": "saddle's energy from the gas", "definition": "The energy of the saddle less that of the reactants apart. It's negative where the saddle lies below the gas's level.", "eV": {"r²SCAN+rVV10": 0.01, "HSE06-D3(BJ)": 0.22, "rev-vdW-DF2": -0.11, "RPBE": 0.08, "ωB97M-V on a cluster": 0.42}, "agreement": "The slab's 3 methods with dispersion disagree on the sign, and span 0.33 eV.", "zero_point_term_to_add_eV": {"r²SCAN+rVV10": 0.03}}, {"quantity": "reverse barrier", "definition": "The energy of the saddle less that of the path's end.", "eV": {"r²SCAN+rVV10": 2.38, "HSE06-D3(BJ)": 2.21, "rev-vdW-DF2": 2.27, "RPBE": 2.76, "ωB97M-V on a cluster": 2.45}, "agreement": "The slab's 3 methods with dispersion span 0.17 eV, or 7% of r²SCAN+rVV10's value.", "zero_point_term_to_add_eV": {"r²SCAN+rVV10": -0.07}}, {"quantity": "largest rise", "definition": "Each method's own largest rise from one state to a later one, between the reactants and the products, among the states that it calculated. In r²SCAN+rVV10 it's from the path's end to the products apart.", "eV": {"r²SCAN+rVV10": 0.26, "HSE06-D3(BJ)": 0.35, "rev-vdW-DF2": 0.28, "RPBE": 0.08, "ωB97M-V on a cluster": 0.42}, "agreement": "The slab's 3 methods with dispersion span 0.09 eV, or 35% of r²SCAN+rVV10's value.", "zero_point_term_to_add_eV": {"r²SCAN+rVV10": -0.02}}, {"quantity": "adsorption energy", "definition": "The energy of the path's start less that of the reactants apart. It's negative where the gas binds, before it reacts. Only places near the reacting sites were searched.", "eV": {"r²SCAN+rVV10": -0.07, "HSE06-D3(BJ)": -0.02, "rev-vdW-DF2": -0.08, "RPBE": 0.06, "ωB97M-V on a cluster": 0.05}, "agreement": "The slab's 3 methods with dispersion agree on the sign, and span 0.06 eV. RPBE, without dispersion, has the opposite sign to r²SCAN+rVV10. ωB97M-V on a cluster has the opposite sign to r²SCAN+rVV10.", "zero_point_term_to_add_eV": {"r²SCAN+rVV10": 0.01}}, {"quantity": "reaction energy", "definition": "The energy of the products apart less that of the reactants apart. It's negative where the step releases energy. The surface after was relaxed from this path's end, and may not be in its lowest form.", "eV": {"r²SCAN+rVV10": -2.11, "HSE06-D3(BJ)": -1.64, "rev-vdW-DF2": -2.1, "RPBE": -2.81, "ωB97M-V on a cluster": -1.7}, "agreement": "The slab's 3 methods with dispersion agree on the sign, and span 0.47 eV, or 22% of r²SCAN+rVV10's value. RPBE, without dispersion, has the same sign as r²SCAN+rVV10.", "zero_point_term_to_add_eV": {"r²SCAN+rVV10": 0.09}}, {"quantity": "reaction energy before anything leaves", "definition": "The energy of the path's end less that of the reactants apart.", "eV": {"r²SCAN+rVV10": -2.36, "HSE06-D3(BJ)": -2.0, "rev-vdW-DF2": -2.38, "RPBE": -2.68, "ωB97M-V on a cluster": -2.02}, "agreement": "The slab's 3 methods with dispersion agree on the sign, and span 0.38 eV, or 16% of r²SCAN+rVV10's value. RPBE, without dispersion, has the same sign as r²SCAN+rVV10.", "zero_point_term_to_add_eV": {"r²SCAN+rVV10": 0.11}}, {"quantity": "desorption energy of what leaves", "definition": "The energy of the products apart less that of the path's end. It includes the surface's relaxation afterwards, and no barrier to it was searched for.", "eV": {"r²SCAN+rVV10": 0.26, "HSE06-D3(BJ)": 0.35, "rev-vdW-DF2": 0.28, "RPBE": -0.13, "ωB97M-V on a cluster": 0.33}, "agreement": "The slab's 3 methods with dispersion agree on the sign, and span 0.09 eV, or 35% of r²SCAN+rVV10's value. RPBE, without dispersion, has the opposite sign to r²SCAN+rVV10.", "zero_point_term_to_add_eV": {"r²SCAN+rVV10": -0.02}}], "rate_constants": {"about": "log₁₀ of rates in s⁻¹ over one saddle at one site, by harmonic transition-state theory. Each takes its method's energies, and r²SCAN+rVV10's quantum vibrations of the atoms that the zero-point terms cover, with those under 50 cm⁻¹ raised to that. The spread is that of the methods with dispersion. It isn't the whole error, since tunnelling, other paths, anharmonic motion and the other atoms' entropy are left out. None is given where a barrier is too low for the theory, or from a molecule that the method binds by under 3kT. They haven't been checked against measurements, and aren't rates of growth or etching.", "tables": [{"of": "From the gas over the saddle. It's for a free site and an ideal gas at 1 Torr, and holds while adsorbed molecules mostly desorb again. None is given where they would mostly fill the site.", "rates": [{"celsius": 25, "log10_per_second": {"r²SCAN+rVV10": 4.9, "HSE06-D3(BJ)": 1.4, "rev-vdW-DF2": null, "RPBE": 3.8, "ωB97M-V on a cluster": -2.1}}, {"celsius": 250, "log10_per_second": {"r²SCAN+rVV10": 5.2, "HSE06-D3(BJ)": 3.2, "rev-vdW-DF2": null, "RPBE": 4.5, "ωB97M-V on a cluster": 1.2}}, {"celsius": 600, "log10_per_second": {"r²SCAN+rVV10": 5.3, "HSE06-D3(BJ)": 4.1, "rev-vdW-DF2": null, "RPBE": 4.9, "ωB97M-V on a cluster": 2.9}}]}, {"of": "Backwards from the path's end over the saddle. The molecule can desorb instead, so this doesn't rank gases by how readily they react.", "rates": [{"celsius": 25, "log10_per_second": {"r²SCAN+rVV10": -28.1, "HSE06-D3(BJ)": -25.3, "rev-vdW-DF2": -26.3, "RPBE": null, "ωB97M-V on a cluster": -29.3}, "spread_in_decades": 4.0}, {"celsius": 250, "log10_per_second": {"r²SCAN+rVV10": -11.5, "HSE06-D3(BJ)": -9.9, "rev-vdW-DF2": -10.5, "RPBE": null, "ωB97M-V on a cluster": -12.2}, "spread_in_decades": 2.3}, {"celsius": 600, "log10_per_second": {"r²SCAN+rVV10": -2.6, "HSE06-D3(BJ)": -1.7, "rev-vdW-DF2": -2.0, "RPBE": null, "ωB97M-V on a cluster": -3.0}, "spread_in_decades": 1.3}]}]}, "notes": ["A separate search over sites and conformers found no product of this equation alone that lies more than 0.05 eV below this path's.", "In the potential, 10 of the 10 paths that were found reached the product with no saddle."], "states": {"about": "All of these are r²SCAN+rVV10's, unless a key names another method. An atom's number is its place in the cell, and a bonded neighbour is any atom within about 1.3 times the sum of the covalent radii, which at a saddle can be a mere contact. Energies count from the surface before the step, with any arriving gas far away. An imaginary wavenumber is from DFT's curvature along a direction that the optimiser's model gave, so its size is roughly a lower limit. Stiff vibrations are the harmonic ones above 1300 cm⁻¹, of the atoms around the reacting bonds alone. An atom's moment is that within its Voronoi cell. A slab's gap and edges are those of the whole thin slab at its k-points, surface states and underside included, so they aren't the material's own. Where a molecule has no bound empty level, its LUMO is a state of its box. The dipole is the whole cell's, and is positive where its positive end is on top. Bader's charges are from VASP's smooth valence density, in basins that critic2 found, and in tests lay up to 0.23 e from those of our DFT code (about 6% of Si's, and 10% of H's). ", "in_order": [{"state": "the surface before the step", "is": "a minimum", "lengths_Å": {"Si85–C82": 1.96}, "stiff_vibrations_per_cm": [2182, 2184, 2262, 2267, 2276], "bonded_neighbours_Å": {"C82": "Si96 1.88, Si94 1.88, Si85 1.96, Si70 2.04", "Si85": "H109 1.47, H121 1.48, H123 1.48, C82 1.96"}, "bader_charges_e": {"C82": -2.69, "Si85": 2.6}, "gap_eV": {"r²SCAN+rVV10": 2.81, "HSE06-D3(BJ)": 3.41}, "band_edges_from_the_vacuum_eV": {"r²SCAN+rVV10": {"highest_filled": -6.03, "lowest_empty": -3.22}, "HSE06-D3(BJ)": {"highest_filled": -6.41, "lowest_empty": -3.0}}, "dipole_e_Å": -0.98}, {"state": "the arriving gas", "is": "an atom of H", "bonded_neighbours_Å": {"H125": "none"}, "bader_charges_e": {"H125": 0.0}, "moments_muB": {"molecule": 1.0, "H125": 1.0}}, {"state": "the path's start", "is": "a minimum", "energy_eV": -0.07, "lengths_Å": {"Si85–H125": 2.6, "Si85–C82": 1.96}, "stiff_vibrations_per_cm": [2180, 2183, 2252, 2264, 2266], "bonded_neighbours_Å": {"C82": "Si96 1.87, Si94 1.87, Si85 1.96, Si70 2.03", "Si85": "H109 1.47, H123 1.48, H121 1.48, C82 1.96", "H125": "none"}, "bader_charges_e": {"C82": -2.68, "Si85": 2.58, "H125": 0.0}, "moments_muB": {"cell": 1.0, "H125": 0.91}, "gap_eV": {"r²SCAN+rVV10": 2.6, "HSE06-D3(BJ)": 3.4}, "dipole_e_Å": -1.0}, {"state": "the saddle", "is": "a saddle", "energy_eV": 0.01, "lengths_Å": {"Si85–H125": 1.73, "Si85–C82": 2.16}, "angles_deg": {"C82–Si85–H125": 170}, "imaginary_wavenumber_per_cm": 437, "stiff_vibrations_per_cm": [2177, 2178, 2186, 2226, 2290], "bonded_neighbours_Å": {"C82": "Si94 1.86, Si96 1.86, Si70 2.03, Si85 2.16", "Si85": "H109 1.47, H121 1.48, H123 1.48, H125 1.73, C82 2.16", "H125": "Si85 1.73"}, "bader_charges_e": {"C82": -2.49, "Si85": 2.45, "H125": -0.23}, "moments_muB": {"cell": 1.0, "H125": 0.53, "C82": 0.23}, "gap_eV": {"r²SCAN+rVV10": 1.13, "HSE06-D3(BJ)": 1.66}, "dipole_e_Å": -0.96}, {"state": "the path's end", "is": "a minimum", "energy_eV": -2.36, "lengths_Å": {"Si85–H125": 1.48, "Si85–C82": 4.49}, "stiff_vibrations_per_cm": [2172, 2186, 2226, 2236, 2245, 2246], "bonded_neighbours_Å": {"C82": "Si94 1.84, Si96 1.84, Si70 1.85", "Si85": "H123 1.48, H109 1.48, H125 1.48, H121 1.49", "H125": "Si85 1.48"}, "bader_charges_e": {"C82": -2.19, "Si85": 2.59, "H125": -0.64}, "moments_muB": {"cell": 1.0, "C82": 0.69}, "gap_eV": {"r²SCAN+rVV10": 1.46, "HSE06-D3(BJ)": 2.14}, "dipole_e_Å": -0.94}, {"state": "the surface after the step", "is": "a minimum", "stiff_vibrations_per_cm": [2179, 2186], "bonded_neighbours_Å": {"C82": "Si96 1.84, Si94 1.84, Si70 1.85"}, "bader_charges_e": {"C82": -2.19}, "moments_muB": {"cell": 1.0, "C82": 0.69}, "gap_eV": {"r²SCAN+rVV10": 1.45, "HSE06-D3(BJ)": 2.13}, "band_edges_from_the_vacuum_eV": {"r²SCAN+rVV10": {"highest_filled": -6.01, "lowest_empty": -4.56}, "HSE06-D3(BJ)": {"highest_filled": -6.39, "lowest_empty": -4.26}}, "dipole_e_Å": -0.98}, {"state": "the leaving gas", "is": "a molecule of SiH₄", "lengths_Å": {"Si85–H125": 1.48}, "stiff_vibrations_per_cm": [2231, 2241, 2242, 2242], "bonded_neighbours_Å": {"Si85": "H121 1.48, H125 1.48, H123 1.48, H109 1.48", "H125": "Si85 1.48"}, "bader_charges_e": {"Si85": 2.58, "H125": -0.65}, "homo_lumo_gap_eV": {"r²SCAN+rVV10": 8.73, "HSE06-D3(BJ)": 8.97}}]}, "structures": {"about": "Positions in Å of the reacting groups and the atoms that hold them, with the vacuum along +z. The minima and saddles are r²SCAN+rVV10's. The slab is periodic in its plane, so two bonded atoms may be printed a cell apart.", "the path's start": "Si70 7.12 3.10 12.91; C82 7.04 2.96 14.94; Si85 7.46 3.70 16.71; Si94 5.19 3.01 15.28; Si96 8.00 1.39 15.28; H109 6.95 2.78 17.75; H121 8.91 3.84 16.96; H123 6.81 5.00 16.95; H125 8.27 5.05 18.78", "the saddle": "Si70 7.11 3.10 12.91; C82 7.03 2.95 14.93; Si85 7.47 3.70 16.90; Si94 5.20 3.02 15.29; Si96 8.01 1.40 15.29; H109 6.87 2.67 17.76; H121 8.95 3.69 16.87; H123 6.71 4.98 16.87; H125 7.94 4.54 18.34", "the path's end": "Si70 7.10 3.07 12.75; C82 7.00 2.90 14.60; Si85 7.95 4.61 18.64; Si94 5.30 3.09 15.29; Si96 8.01 1.52 15.29; H109 8.00 3.23 19.17; H121 7.99 4.56 17.16; H123 6.69 5.27 19.06; H125 9.11 5.38 19.13"}, "notes_on_the_results": {"doubts": ["It ends on a hexagonally stacked bilayer, which is one of this polytype's two sorts of terrace."]}, "run_times": ["search for the lowest product with the learned potential PET-MAD and D3(BJ), 3 runs (122 to 125 atoms): 146 to 470 s each on 16 vCPUs (AMD EPYC).", "relaxations with the learned potential PET-MAD and D3(BJ) (124 atoms): 353 s on 8 vCPUs (AMD EPYC).", "search for the step's paths with the learned potential PET-MAD and D3(BJ) (125 atoms): 426 s on 16 vCPUs (Intel Xeon).", "starts for a second search with the learned potential PET-MAD and D3(BJ) (125 atoms): 182 s on 8 vCPUs (AMD EPYC).", "searches for saddles and their ends with a learned potential, and not DFT (125 atoms): 11 s on one shared H100.", "single points on a second search's paths with the learned potential PET-MAD and D3(BJ) (125 atoms): 43 s on 4 vCPUs (Intel Xeon).", "first guesses at the step's saddles with the learned potential PET-MAD and D3(BJ) (125 atoms): 213 s on 16 vCPUs (AMD EPYC).", "relaxations with a learned potential, and not DFT (120 atoms): 7 s on one shared H100.", "checks of the proposed structures with the learned potential PET-MAD and D3(BJ) (125 atoms): 40 s on 8 vCPUs (AMD EPYC).", "single points of a molecule or a capped cluster in HSE06-D3(BJ), ωB97M-V, r²SCAN+rVV10, in a triple-zeta basis, in PySCF, 7 runs (1 to 31 atoms): 7 to 758 s each on 8 vCPUs (AMD EPYC, Intel Xeon)."]}